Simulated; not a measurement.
{"formula": "V2CrGa", "space_group": "Ama2", "property": "magnetic ground state among collinear orders", "method": {"name": "r²SCAN", "program": "dft", "known_error": "On metals of V to Ni other than oxides and halides in our tests, it told rightly whether a magnet has a net moment or is an antiferromagnet in 82 of 96, made strong magnets' net moments 14% too large on average, and gave moments to 13 of 22 that have no magnetic order."}, "notes": ["The moments are spins alone, and a site's is that within a sphere whose radius is about 0.4 of its atom's shortest bond.", "A label such as V1 counts that element's sites, in the structure's order.", "Moments that are too large can reverse the polarisation's sign, as they do in iron.", "r²SCAN puts the magnetic metals Cr, Fe and Co too low in energy beside many of their compounds, so one that has been made can seem unstable, most of all where that element is among its competing phases.", "In our tests r²SCAN made most magnetic metals' net moments too large, a few by over half. A weak moment can be several times too large, and even a large one may not be real.", "r²SCAN's large moments on V made several metals' volumes over 5% too large in our tests."], "caution": "Some of these results are doubtful; see the notes after them.", "structure": {"cell": {"a": 4.792, "b": 6.826, "c": 6.808}, "sites": [["V", "4a", 0, 0, 0], ["V", "4b", 0.25, 0.1267, 0.377], ["Cr", "4b", 0.25, 0.3685, 0.1206], ["Ga", "4b", 0.25, 0.2476, 0.7481]], "relaxed_in": "r²SCAN", "starting_structure": "a calculated one from the Open Quantum Materials Database"}, "values": {"magnetic_order": "ferrimagnetic", "kind_of_order_is_decided_in_this_method": true, "net_moment_μB_per_formula_unit": 0.51, "magnetisation_T": 0.11, "site_moments_μB": {"V1": [1.21, -1.37], "V2": -1.63, "Cr": 2.44}, "spin_polarisation_at_fermi_level_percent": -6, "list_of_orders": [{"order": "the ground state's order (spins opposed in all of the V1–V1 pairs at 2.40 Å, all of the Cr–V2 pairs at 2.40 Å and all at 2.91 Å)", "energy_meV_per_magnetic_atom": -34}, {"order": "spins opposed in all of the V1–V1 pairs at 2.40 Å, all of the Cr–V2 pairs at 2.40 Å and none at 2.91 Å", "energy_meV_per_magnetic_atom": -8.7}, {"order": "spins opposed in none of the V1–V1 pairs at 2.40 Å, all of the Cr–V2 pairs at 2.40 Å and all at 2.91 Å (0.2 to 1.6 μB on V)", "energy_meV_per_magnetic_atom": 0}]}, "ground_state": {"method": "r²SCAN", "program": "dft", "energy_above_hull_meV_per_atom": 46}, "notes_on_the_results": {"notes": ["By their coarse meshes of k-points, the list's energies can be several meV off.", "The polarisation is averaged over about 0.1 eV, and is negative since it favours the minority spin.", "Spins are opposed in all of the V1–V1 pairs at 2.40 Å and in all of the Cr–V2 pairs at 2.40 Å.", "This is the lowest state found from 37 collinear starts. The list's distances and energies, per V or Cr atom, are from rougher runs with fewer k-points, on one structure close to the final one. With the two compared states relaxed and with the full k-points, this state lies 33 meV per V or Cr atom below the state that parallel spins led to. Some spins of a parallel start turned over by themselves, so there is no relaxed parallel state to compare with. The list leaves out further states, from +3.0 up.", "In its magnetic order, a distortion shifts atoms by up to 0.04 Å, which is averaged out in the structure that is given."]}}